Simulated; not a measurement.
{"formula": "KGaGeSe3", "space_group": "Cmcm", "property": "band gap", "method": {"name": "HSE06, without phonons or spin–orbit coupling, but for the values that name the coupling", "program": "dft", "known_error": "In our tests on 27 semiconductors to which it gave under 1 eV, HSE06 missed the measured gap by 0.2 eV on average."}, "notes": ["HSE06's band edges were sought on its k-mesh, at points where the ground state's bands lie at or near their edges, and where its own levels pointed to a narrower gap. So a place that symmetry doesn't fix is usually taken from those bands, and is only rough.", "Coordinates of k are in the reciprocal axes of the conventional cell."], "values": {"band_gap_eV": 0.98, "gap_type": "indirect", "valence_top_at": "near k = (0.22, 0, 0)", "conduction_bottom_at": "zone-boundary point k = (0, 1, 0)", "least_direct_gap_eV": 1.36, "least_direct_gap_at": "near k = (0.19, 0, 0)", "band_gap_with_spin_orbit_eV": 0.97}, "structure": {"cell": {"a": 4.027, "b": 14.556, "c": 10.687}, "sites": [["K", "4c", 0, 0.259, 0.25], ["Ga", "4c", 0, 0.5452, 0.25], ["Ge", "4a", 0, 0, 0], ["Se", "4c", 0, 0.9415, 0.25], ["Se", "8f", 0, 0.3705, 0.5615]], "relaxed_in": "r²SCAN+rVV10", "starting_structure": "a calculated one from the Open Quantum Materials Database"}, "ground_state": {"method": "r²SCAN+rVV10", "program": "dft", "energy_above_hull_meV_per_atom": 86, "band_gap_eV": 0.57, "magnetic_order": "none"}, "notes_on_the_results": {"notes": ["The gap with spin–orbit coupling is HSE06's, less the 0.01 eV that the coupling takes from the gap in r²SCAN on this structure."]}, "run_times": {"this_property": ["HSE06 single point with band energies (12 atoms, 81 k-points, bands at 3 k-points): 52 s on 16 vCPUs (Intel Xeon).", "r²SCAN single point, 2 runs (12 atoms): 18 s (144 k-points) and 20 s (48 k-points) on 4 vCPUs (Intel Xeon).", "r²SCAN single point with band energies (12 atoms, 96 k-points, bands at 100 k-points): 19 s on 16 vCPUs (Intel Xeon).", "r²SCAN single point with band energies, 2 runs (12 atoms, 96 k-points): 19 s (bands at 7 k-points) and 28 s (bands at 21 k-points) on 4 vCPUs (Intel Xeon).", "r²SCAN+SOC single point with band energies (12 atoms, 81 k-points, with a search for the band edges over many further k-points): 33 s on 16 vCPUs (Intel Xeon).", "Together these used 33 vCPU-minutes.", "Of these, the runs added for a study of the band edges with spin–orbit coupling (methods run: r²SCAN, r²SCAN+SOC) used 20 vCPU-minutes.", "A calculation may also rest on runs that weren't added for it."]}}